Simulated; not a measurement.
{"material": "amorphous Sn₄₉Al₂₆Si₁₆Zn₉ oxide", "family": "amorphous oxide semiconductors", "design": {"base": "Sn", "second": "Zn", "second_percent": 9, "third": "Si", "third_percent": 16, "fourth": "Al", "fourth_percent": 26}, "nominal_atomic_percent": {"Al": 9.35, "O": 64.03, "Si": 5.76, "Sn": 17.63, "Zn": 3.24}, "method": "One cell of this glass, which learned potentials quenched from the melt and DFT then relaxed. One cell's values scatter about the glass's. Springs kept the hot anions from pairing. So fast a quench leaves more disorder than a real glass has, and the composition may really crystallise or unmix. VASP then calculated the cells in r²SCAN+rVV10 at one k-point, without spin. A cell counts as relaxed if no force is over 0.15 eV/Å. A learned potential proposes how the ions follow a strain or a field, and directions in which it slides are pinned. That can leave one cell's modulus a fifth too high. The moduli are Voigt's averages, an upper bound. Neighbours are counted within 1.32 times the cation's usual distance to its three nearest anions, and their means are over the cations. The mean bond length averages each kind of bond's median. The formation energy is from the elements' crystals and molecules, whose runs had their own cutoff and k-meshes, with no correction. The electrons' responses are plain r²SCAN's. The spectrum is of independent electrons on a finer mesh, with the empty bands raised by HSE06's shift. Tauc's line is fitted where α is 30,000 to 200,000 per cm, and no gap is given where it ends well below the cells' lowest transitions. The index is at 633 nm, from ε∞ in a finite field, with that spectrum's dispersion.", "check_against_measurements": {"summary": "Against measurements on dense films and bulk glasses of oxides and oxynitrides, this method's mean error, and its root-mean-square error in a change, were: density 1% low and 5% (45 cases); Young's modulus 18% low and 21% (29 cases); index 1% high and 3% (34 cases); dielectric constant κ 3% low and 37% (76 cases); Tauc gap 13% low and 23% (31 cases, and 1 with no value). Over amorphous materials of all sorts, they were 1% high and 2% for 50 bond lengths, and 1% high and 13% for 53 coordination numbers. No formation energy or thermal conductivity was compared.", "properties": {"density": {"bar": "met", "least_change_taken_as_resolved": "12%"}, "Young's modulus": {"bar": "missed, with an error in a change of 21% (23% among films), against a bar of 11% and 64% for predicting no change", "least_change_taken_as_resolved": "26%"}, "refractive index": {"bar": "missed, with an error in a change of 4.1% among films, against a bar of 3.5% and 19% for predicting no change", "least_change_taken_as_resolved": "7%"}, "dielectric constant κ": {"bar": "missed, with an error in a change of 37% (45% among films), against a bar of 15% and 90% for predicting no change", "least_change_taken_as_resolved": "57%"}, "mean bond length": {"bar": "missed, with an error in a change of 2.7% among films, against a bar of 2% and 22% for predicting no change", "least_change_taken_as_resolved": "4%"}, "mean coordination number": {"bar": "missed, with an error in a change of 13% (15% among films), against a bar of 10% and 69% for predicting no change", "least_change_taken_as_resolved": "17%"}}}, "atoms_in_the_cell": {"Al": 8, "O": 64, "Si": 6, "Sn": 18, "Zn": 4}, "density_g_per_cm3": 5.25, "youngs_modulus_gpa": 142.944, "mean_coordination": 5.194, "mean_bond_length_angstrom": 1.949, "formation_energy_ev_per_atom": -2.246, "static_dielectric_constant": 10.851, "refractive_index": 1.884, "tauc_gap_ev": 3.179, "bulk_modulus_gpa": 116.861, "shear_modulus_gpa": 55.142, "electronic_dielectric_constant": 3.442, "hse06_gap_between_levels_at_gamma_ev": 3.014, "failures": [], "structure_from_the_learned_potential": {"cubic_cell_side_angstrom": 10.652, "positions_angstrom": {"Al": [[6.136, 2.871, 1.659], [1.325, 5.871, 2.073], [0.414, 5.608, 9.688], [9.34, 10.237, 4.353], [3.852, 8.038, 4.954], [3.292, 8.519, 2.531], [1.008, 8.605, 0.75], [2.259, 3.569, 8.133]], "O": [[10.167, 2.947, 4.964], [7.483, 9.639, 4.149], [3.389, 2.835, 5.054], [9.841, 8.682, 3.836], [5.583, 2.395, 7.555], [10.505, 1.98, 0.252], [5.041, 4.985, 4.581], [8.809, 5.445, 5.975], [5.97, 4.701, 1.634], [5.236, 7.162, 0.7], [2.919, 5.514, 1.152], [10.206, 6.359, 8.223], [1.136, 10.241, 1.74], [7.095, 4.149, 9.409], [8.673, 0.842, 5.541], [4.363, 3.191, 2.551], [0.515, 6.781, 5.18], [9.599, 4.661, 10.268], [1.385, 4.826, 6.651], [3.799, 0.817, 3.603], [4.78, 5.285, 9.644], [9.26, 0.78, 2.945], [9.846, 8.975, 0.877], [8.49, 0.76, 10.304], [7.808, 8.199, 6.42], [0.624, 8.744, 7.181], [8.211, 4.278, 3.413], [4.129, 7.186, 3.343], [0.354, 0.166, 4.93], [1.412, 7.632, 2.7], [1.791, 2.268, 7.018], [0.473, 4.302, 1.761], [7.072, 6.908, 4.193], [8.031, 6.403, 1.185], [4.346, 0.075, 9.843], [2.878, 8.386, 0.799], [9.18, 9.211, 8.908], [3.71, 4.336, 7.31], [5.638, 0.827, 5.636], [10.593, 0.49, 8.001], [7.068, 9.326, 10.436], [6.447, 5.605, 6.95], [7.221, 3.091, 5.439], [8.781, 2.479, 7.863], [5.423, 8.784, 5.147], [1.141, 9.384, 9.657], [2.874, 9.198, 4.109], [1.812, 2.274, 2.874], [7.061, 0.056, 8.119], [8.02, 3.132, 1.122], [3.516, 2.367, 8.853], [2.954, 1.705, 0.606], [3.134, 6.912, 6.098], [1.98, 6.397, 8.896], [5.518, 2.202, 0.161], [3.195, 10.394, 6.944], [4.213, 8.251, 9.166], [1.429, 4.006, 9.652], [0.644, 6.72, 0.456], [4.882, 9.579, 2.14], [7.523, 6.938, 9.283], [2.428, 5.083, 3.595], [10.235, 6.085, 3.007], [6.642, 1.663, 2.967]], "Si": [[0.081, 9.608, 8.42], [0.122, 7.436, 3.756], [7.915, 10.204, 9.344], [7.0, 8.284, 5.015], [4.146, 1.656, 10.188], [3.32, 2.341, 3.453]], "Sn": [[3.141, 4.902, 5.468], [0.052, 1.54, 6.337], [8.287, 6.586, 7.511], [5.121, 9.138, 0.154], [1.492, 2.908, 0.856], [4.334, 5.312, 2.658], [8.408, 2.351, 3.96], [9.977, 0.282, 1.149], [6.542, 5.754, 10.643], [5.638, 10.65, 3.785], [3.884, 1.506, 6.653], [3.444, 6.717, 10.216], [9.143, 4.858, 1.695], [7.235, 1.536, 6.813], [8.72, 2.854, 9.844], [5.537, 4.279, 8.118], [1.254, 6.892, 7.059], [7.056, 5.091, 5.006]], "Zn": [[2.997, 9.702, 8.666], [1.722, 0.053, 3.574], [10.483, 4.811, 5.298], [8.613, 7.853, 0.037]]}}, "structure_relaxed_by_dft": {"cubic_cell_side_angstrom": 10.638, "positions_angstrom": {"Al": [[6.125, 2.864, 1.649], [1.327, 5.854, 2.082], [0.41, 5.604, 9.671], [9.323, 10.231, 4.345], [3.842, 8.043, 4.963], [3.257, 8.522, 2.536], [1.008, 8.574, 0.758], [2.249, 3.56, 8.11]], "O": [[10.138, 2.942, 4.952], [7.475, 9.633, 4.119], [3.396, 2.844, 5.044], [9.827, 8.677, 3.841], [5.572, 2.393, 7.555], [10.512, 1.979, 0.249], [5.034, 4.993, 4.574], [8.8, 5.443, 5.973], [5.973, 4.691, 1.631], [5.233, 7.136, 0.708], [2.915, 5.485, 1.149], [10.188, 6.355, 8.211], [1.152, 10.219, 1.747], [7.106, 4.138, 9.379], [8.639, 0.836, 5.532], [4.362, 3.192, 2.542], [0.524, 6.772, 5.172], [9.597, 4.65, 10.255], [1.381, 4.819, 6.649], [3.791, 0.817, 3.613], [4.772, 5.252, 9.642], [9.25, 0.783, 2.932], [9.838, 8.96, 0.882], [8.485, 0.757, 10.294], [7.829, 8.208, 6.39], [0.63, 8.739, 7.174], [8.197, 4.278, 3.406], [4.107, 7.189, 3.341], [0.337, 0.177, 4.948], [1.414, 7.633, 2.685], [1.773, 2.267, 6.986], [0.474, 4.289, 1.769], [7.073, 6.899, 4.174], [8.027, 6.387, 1.185], [4.342, 0.063, 9.829], [2.88, 8.357, 0.796], [9.16, 9.192, 8.896], [3.706, 4.329, 7.301], [5.622, 0.824, 5.627], [10.591, 0.496, 8.026], [7.05, 9.318, 10.438], [6.43, 5.615, 6.94], [7.197, 3.088, 5.43], [8.796, 2.466, 7.835], [5.422, 8.774, 5.133], [1.141, 9.352, 9.656], [2.848, 9.192, 4.123], [1.809, 2.27, 2.87], [7.047, 0.058, 8.11], [8.013, 3.125, 1.12], [3.488, 2.343, 8.83], [2.964, 1.702, 0.611], [3.131, 6.904, 6.097], [1.973, 6.39, 8.882], [5.517, 2.212, 0.136], [3.209, 10.359, 6.927], [4.217, 8.22, 9.152], [1.434, 4.008, 9.631], [0.652, 6.699, 0.461], [4.856, 9.573, 2.139], [7.503, 6.939, 9.272], [2.424, 5.082, 3.585], [10.228, 6.085, 2.995], [6.629, 1.66, 2.954]], "Si": [[0.08, 9.592, 8.422], [0.125, 7.434, 3.752], [7.896, 10.189, 9.338], [6.999, 8.281, 4.992], [4.143, 1.647, 10.161], [3.318, 2.343, 3.447]], "Sn": [[3.135, 4.901, 5.461], [0.009, 1.55, 6.357], [8.272, 6.599, 7.499], [5.101, 9.112, 0.164], [1.511, 2.919, 0.848], [4.343, 5.321, 2.649], [8.39, 2.349, 3.948], [9.986, 0.28, 1.146], [6.544, 5.738, 10.626], [5.628, 10.637, 3.776], [3.867, 1.5, 6.639], [3.441, 6.688, 10.197], [9.141, 4.847, 1.693], [7.211, 1.532, 6.801], [8.724, 2.845, 9.829], [5.535, 4.278, 8.102], [1.251, 6.886, 7.051], [7.049, 5.087, 5.0]], "Zn": [[2.989, 9.673, 8.654], [1.705, 0.078, 3.595], [10.468, 4.797, 5.296], [8.588, 7.85, 0.055]]}}, "run_times": ["melt and quench on the learned potential PET-MAD-S 1.6 (with VASP's single points, to correct its pressure), 6 runs (100 to 103 atoms): 1,727 to 5,106 s each on 16 vCPUs (AMD EPYC, Intel Xeon).", "r²SCAN+rVV10 relaxation in VASP, 6 runs (100 to 103 atoms): 587 to 898 s each on 16 vCPUs (AMD EPYC, Intel Xeon).", "r²SCAN response to a field in VASP, 4 runs (100 to 103 atoms): 928 to 2,729 s each on 16 vCPUs (AMD EPYC, Intel Xeon).", "r²SCAN+rVV10 force constants in VASP, 4 runs (100 to 103 atoms): 1,483 to 2,326 s each on 16 vCPUs (AMD EPYC, Intel Xeon).", "r²SCAN+rVV10 elastic constants in VASP, 6 runs (100 to 103 atoms): 2,012 to 4,490 s each on 16 vCPUs (AMD EPYC, Intel Xeon).", "HSE06 levels in VASP, 4 runs (100 to 103 atoms): 219 to 265 s each on 16 vCPUs (AMD EPYC, Intel Xeon).", "r²SCAN optical spectrum in VASP, 4 runs (100 to 103 atoms): 1,310 to 2,681 s each on 16 vCPUs (AMD EPYC, Intel Xeon)."]}